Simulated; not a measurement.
{"material": "an amorphous solid of 34.0% N, 66.0% Si by atoms, at 3.3 g/cm³", "nominal_atomic_percent": {"N": 34.0, "Si": 66.0}, "how_its_cells_were_made": "Learned potentials (NEPs) cooled 6 melts of about 100 atoms (starting temperature 2800 to 3200 K) at 5 to 88 K/ps, at the stated density. Of several coolings of each, the amorphous one of lowest energy was annealed by the learned potential PET-MAD. The amorphous ones were 6 from NEP89. VASP, in r²SCAN+rVV10 without spin, then relaxed each glass's atoms at 0 K. Springs hindered gas molecules from forming while it was hot. The density is an input. So fast a quench leaves far more dangling bonds than a real film has, and the composition may really crystallise or unmix.", "cell": "Number 6 of 6. One cell's values scatter about the glass's.", "atoms_in_the_cell": {"N": 34, "Si": 66}, "structure": {"method": "A learned potential's quench, last relaxed in r²SCAN+rVV10 by our DFT code.", "cubic_cell_side_angstrom": 10.544, "positions_angstrom": {"N": [[3.13, 0.3, 8.74], [2.33, 6.88, 4.66], [2.53, 4.71, 2.6], [2.45, 5.21, 9.83], [0.47, 4.04, 0.76], [2.45, 9.64, 3.82], [0.22, 5.44, 5.61], [5.07, 2.29, 9.36], [0.1, 4.88, 8.52], [0.71, 9.61, 10.05], [2.91, 3.95, 5.22], [0.34, 6.19, 2.85], [2.49, 7.56, 1.82], [4.64, 0.62, 4.29], [2.44, 8.94, 6.65], [0.42, 1.31, 1.47], [2.38, 6.03, 7.2], [10.42, 8.06, 4.89], [0.31, 3.47, 3.49], [4.75, 9.26, 2.21], [4.98, 1.44, 1.58], [2.79, 3.12, 7.94], [2.73, 10.3, 1.0], [0.42, 7.54, 7.95], [4.94, 2.21, 6.45], [2.78, 8.19, 9.28], [5.77, 10.26, 10.18], [4.93, 3.57, 3.4], [0.2, 2.9, 6.33], [2.43, 1.27, 5.82], [0.17, 6.68, 0.22], [0.24, 8.93, 2.13], [2.7, 1.91, 3.02], [2.71, 2.35, 0.17]], "Si": [[5.34, 8.28, 7.6], [8.39, 5.15, 2.28], [5.45, 8.88, 0.64], [9.9, 9.09, 3.6], [5.45, 0.17, 2.85], [2.98, 4.83, 8.28], [2.89, 8.47, 5.04], [3.73, 9.96, 7.32], [3.22, 3.51, 3.56], [10.38, 6.05, 7.28], [7.68, 8.5, 3.56], [6.64, 9.76, 8.73], [0.79, 7.38, 1.67], [7.62, 0.91, 7.53], [7.91, 3.93, 7.44], [3.28, 2.7, 6.34], [5.17, 8.07, 5.02], [6.37, 5.77, 1.28], [7.67, 0.27, 2.85], [0.64, 6.63, 4.49], [8.18, 6.27, 6.54], [7.92, 3.48, 5.01], [7.96, 2.62, 0.19], [10.18, 1.98, 2.86], [0.95, 2.45, 0.26], [5.41, 6.61, 3.27], [0.41, 1.54, 8.83], [4.4, 7.59, 9.62], [10.23, 3.89, 5.05], [9.63, 10.22, 7.21], [5.88, 2.81, 7.77], [5.23, 5.01, 8.1], [0.74, 1.26, 6.36], [2.1, 7.66, 7.78], [8.01, 2.82, 2.51], [10.05, 0.56, 4.57], [3.07, 5.67, 5.64], [5.96, 1.34, 0.03], [2.4, 9.75, 9.91], [6.88, 9.45, 5.76], [0.0, 10.2, 0.97], [9.02, 8.41, 5.94], [8.35, 10.16, 0.65], [3.96, 5.59, 0.08], [8.17, 8.22, 9.61], [7.67, 4.72, 9.72], [5.52, 3.98, 10.4], [2.91, 0.71, 4.25], [5.93, 4.5, 4.47], [7.41, 7.89, 1.32], [5.27, 6.0, 6.0], [6.8, 6.68, 8.33], [3.45, 6.13, 2.19], [8.87, 1.04, 9.45], [3.2, 1.37, 1.44], [10.23, 8.8, 8.89], [7.88, 1.16, 5.12], [10.08, 3.34, 7.89], [5.23, 0.56, 5.9], [8.97, 6.32, 0.4], [5.76, 3.08, 1.99], [0.84, 4.61, 2.37], [3.34, 1.99, 9.15], [3.02, 9.12, 2.24], [0.79, 5.23, 10.07], [7.73, 6.2, 4.21]]}}, "density": {"method": "It's an input.", "g_per_cm3": 3.3}, "pressure": {"method": "The static pressure at that density, in r²SCAN+rVV10 by our DFT code.", "known_error": "It was within 1.5 GPa of VASP's in 19 films. It depends on the quench, and isn't a prediction of a deposited film's stress.", "caution": "Some of these results are doubtful; see the notes after them.", "gpa": 13.9, "notes_on_the_results": {"caution": ["At this density the quenched network is strongly compressed, so the values below aren't those of a film that is free of stress."]}}, "thermal_conductivity": {"method": "Calculated by the harmonic theory of Allen and Feldman, in r²SCAN+rVV10 without spin, by our plane-wave PAW DFT code. That relaxed the cell's atoms again at its volume, to 0.003 eV/Å, and found its force constants by perturbation theory, at 500 eV and the k-point (¼, ¼, ¼). They were interpolated to 4×4×4 wavevectors. The long-ranged forces of the Born charges are left out in this cell, where the filled and empty levels at that k-point, which may be a defect's, lie within 0.5 eV, and the levels there are smeared by 0.05 eV. A mode's diffusivity sums its couplings to the others by the heat flux, and we gave that sum's delta function a Gaussian's standard deviation of 1.4 meV, which is four spacings of the lower half of the modes. The modes have Bose–Einstein statistics, and the structure is frozen at every temperature. Anharmonicity, the long free paths of sound waves, any electrons' heat and a film's interfaces are left out.", "known_error": "It failed its check, and can read far too low. For 17 films of silicon nitride, silicon and carbon at room temperature, it gave a median 0.7 of the measured value, and 0.4 to 1.0 for eight in ten. It told them apart no better than one constant does. Hydrogenated silicon came out at a third of the measured value, and a bulk diamond-like carbon at under a tenth. Three carbon films read 0.8 to 1.5 at room temperature, and 0.4 to 0.9 at 100 K.", "cautions": ["Some of these results are doubtful; see the notes after them."], "at_300_k_w_per_m_k": 1.06, "along_x_y_and_z_at_300_k_w_per_m_k": [0.808, 1.11, 1.28], "by_temperature_w_per_m_k": {"100 K": 0.484, "150 K": 0.723, "200 K": 0.884, "250 K": 0.992, "300 K": 1.06, "400 K": 1.15, "500 K": 1.2, "600 K": 1.23}, "notes_on_the_results": {"cautions": ["In this cell, halving or doubling the Gaussian changes the value at 100 K by 13%."]}}, "run_times": ["r²SCAN+rVV10 relaxation, perturbation theory and Allen–Feldman sums in our DFT code (100 atoms): 550 s on 16 vCPUs (AMD EPYC)."]}